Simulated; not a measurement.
{"formula": "Ca2SnO2S2", "space_group": "C2/m", "property": "effective masses", "method": {"name": "r²SCAN without spin–orbit coupling or phonons, as the bare bands' conductivity masses, averaged over each edge's carriers at 300 K", "program": "The DFT code and BoltzTraP2 26.3.1", "known_error": "In our tests against HSE06 with spin–orbit coupling, r²SCAN's mean masses were 8% off for the electrons of 12 semiconductors and 13% off for the holes of nine, which were mostly too light."}, "notes": ["A carrier's mass is the harmonic mean over directions.", "The distance to the next band is the least at one k-point, among the states within 0.1 eV of the edge.", "Coordinates of k are in the reciprocal axes of the conventional cell.", "The remaining notes are on the crystal's structure and ground state.", "The gap in r²SCAN is typically 20 to 30% too narrow, by our tests."], "structure": {"cell": {"a": 11.977, "b": 3.708, "c": 6.76, "beta": 122.36}, "sites": [["Ca", "4i", 0.1956, 0, 0.7405], ["Sn", "2a", 0, 0, 0], ["O", "4i", 0.1849, 0, 0.0724], ["S", "4i", 0.436, 0, 0.6849]], "relaxed_in": "r²SCAN", "starting_structure": "a calculated one from the Alexandria database"}, "values": {"electron_mass_mₑ": 1.5, "electron_masses_by_direction_mₑ": {"along b": 0.8, "along c": 2.2, "normal to the bc plane": 4.1}, "electron_density_of_states_mass_mₑ": 3.1, "effective_density_of_conduction_states_at_300_K_per_cm3": 1.4e+20, "conduction_bottom_at": "zone-boundary point k = (0.5, 0.5, 0)", "distance_to_the_next_conduction_band_eV": 2.26, "hole_mass_mₑ": 1.6, "hole_masses_by_direction_mₑ": {"along c": 0.71, "along b": 2.3, "normal to the bc plane": 23}, "hole_density_of_states_mass_mₑ": 4.2, "effective_density_of_valence_states_at_300_K_per_cm3": 2.1e+20, "valence_top_at": "near k = (0, 0.45, 0)", "distance_to_the_next_valence_band_eV": 0.53}, "ground_state": {"method": "r²SCAN", "program": "dft", "energy_above_hull_meV_per_atom": 64, "magnetic_order": "none"}, "run_times": {"this_property": ["r²SCAN single point with band energies, 2 runs (7 atoms, 72 k-points): 8 s (bands at 1 k-point) and 12 s (bands at 125 k-points) on 4 vCPUs (AMD EPYC).", "r²SCAN single point with band energies, 4 runs (7 atoms, 72 k-points): from 9 s (bands at 269 k-points) to 13 s (bands at 285 k-points) on 16 vCPUs (AMD EPYC), summing to 42 s.", "BoltzTraP2, band interpolation and Boltzmann transport (7 atoms, 4 bands, 651 irreducible k-points): 13 s on 4 vCPUs (AMD EPYC).", "Together these used 13 vCPU-minutes."]}}